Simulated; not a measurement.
{"formula": "K2HgGeBr6", "space_group": "R3", "property": "electric field gradients and quadrupole couplings", "method": {"name": "r²SCAN+rVV10", "program": "dft", "known_error": "These runs use's own PAW data, which differ from the ground state's."}, "notes": ["The gradients are for atoms at rest. Vzz is the tensor's principal value of largest size. A coupling is the size of eQVzz/h, for the isotope's tabulated quadrupole moment Q (Stone, IAEA, INDC(NDS)-0833, 2021). A site's number counts its element's sites in the structure's order.", "Spin–orbit coupling is left out, which can move the gradients at and beside Hg. In our tests it moved some heavy elements' by next to nothing, and Bi's in Bi₂Se₃ by over half.", "We haven't compared a gradient at Hg with measurement, so the known error doesn't cover it."], "caution": "The crystal's structure or ground state is in some doubt; see the notes after the results.", "values": {"sites": {"K1": {"Vzz_1e21_V_per_m2": 0.95, "asymmetry": 0.0, "isotope": "39K", "quadrupole_coupling_size_MHz": 1.38, "highest_NQR_line_MHz": 0.691}, "K2": {"Vzz_1e21_V_per_m2": 1.06, "asymmetry": 0.0, "isotope": "39K", "quadrupole_coupling_size_MHz": 1.55, "highest_NQR_line_MHz": 0.776}, "Hg": {"Vzz_1e21_V_per_m2": 2.76, "asymmetry": 0.0, "Vzz_axis": "along c", "isotope": "201Hg", "quadrupole_coupling_size_MHz": 25.8, "highest_NQR_line_MHz": 12.9}, "Ge": {"Vzz_1e21_V_per_m2": 0.46, "asymmetry": 0.0, "isotope": "73Ge", "quadrupole_coupling_size_MHz": 2.2, "highest_NQR_line_MHz": 0.366}, "Br1": {"Vzz_1e21_V_per_m2": 29.9, "asymmetry": 0.08, "isotope": "79Br", "quadrupole_coupling_size_MHz": 223, "highest_NQR_line_MHz": 112}, "Br2": {"Vzz_1e21_V_per_m2": 29.7, "asymmetry": 0.08, "isotope": "79Br", "quadrupole_coupling_size_MHz": 221, "highest_NQR_line_MHz": 111}}}, "structure": {"cell": {"a": 7.717, "c": 18.475}, "sites": [["K", "3a", 0, 0, 0], ["K", "3a", 0, 0, 0.4993], ["Hg", "3a", 0, 0, 0.265], ["Ge", "3a", 0, 0, 0.7656], ["Br", "9b", 0.0073, 0.4226, 0.5198], ["Br", "9b", 0.0878, 0.7542, 0.3538]], "relaxed_in": "r²SCAN+rVV10", "starting_structure": "a calculated one from the Alexandria database"}, "ground_state": {"method": "r²SCAN+rVV10", "program": "dft", "energy_above_hull_meV_per_atom": 48, "magnetic_order": "none"}, "notes_on_the_results": {"notes": ["The remaining notes are on the crystal's structure and ground state.", "The crystal's relaxation moved far from the starting structure.", "At its size, the gap in r²SCAN+rVV10 is typically 20 to 40% too narrow, by our tests, and can be under half the real one."]}, "run_times": {"this_property": ["r²SCAN+rVV10 single point with electric field gradients (10 atoms, 5×5×5 k-mesh): 33 s on 4 vCPUs (Intel Xeon)."]}}